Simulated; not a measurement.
{"series": "Hf adatoms on metals' fcc (100) faces", "what_changes": "the substrate's metal", "about": "These values are gathered from the members' own records, and the series may have further members that aren't given here. A pair of members is compared in the methods that have both. The methods disagree on it if two put it in opposite orders, each by more than any stated margin, and it's otherwise too close to tell if one is within that margin. Signs are counted likewise. A percentage is null where the mean size is within the margin. Agreement between methods doesn't show that they're right.", "quantities": [{"quantity": "barrier for hopping, in the easiest direction, in eV", "methods_and_checks": ["Plane-wave PAW in the DFT code. Sites and paths were searched on a learned potential that was corrected to each member's first method, and were converged in every semilocal one, while any hybrid's values are single points. A barrier for hopping is the highest saddle on the lowest route that was found from the adatom's lowest site to a copy of it, less that site's energy. On flat faces, mostly of metals, r²SCAN+rVV10's barriers have a median error of 26% against 87 measurements, which misses our mark of 20%."], "members": [{"member": "Al(100)", "r²SCAN+rVV10": 0.805, "PBEsol": 0.713, "RPBE": 0.715}, {"member": "fcc Co(100)", "note": "Its own record lists a doubt.", "RPBE": 0.49, "r²SCAN+rVV10": 0.358}, {"member": "Ni(100)", "RPBE": 0.678, "r²SCAN+rVV10": 0.632}, {"member": "Cu(100)", "r²SCAN+rVV10": 0.562, "PBEsol": 0.591, "RPBE": 0.528}, {"member": "Rh(100)", "note": "Its own record lists a doubt.", "r²SCAN+rVV10": 1.006, "PBEsol": 1.013, "RPBE": 0.934}, {"member": "Pd(100)", "note": "Its own record lists a doubt.", "PBEsol": 1.408, "r²SCAN+rVV10": 1.43, "RPBE": 1.325}, {"member": "Ag(100)", "r²SCAN+rVV10": 0.732, "PBEsol": 0.775, "RPBE": 0.639}, {"member": "Ir(100)", "r²SCAN+rVV10": 1.302, "PBEsol": 1.273, "RPBE": 1.186}, {"member": "Pt(100)", "r²SCAN+rVV10": 1.685, "PBEsol": 1.612, "RPBE": 1.536}], "agreement": {"margin": 0.02, "RPBE against r²SCAN+rVV10": {"on_each_member's_sign": {"agree": 9, "disagree": 0}, "on_each_pair's_order": {"agree": 35, "disagree": 1}, "mean_difference": -0.0534, "mean_absolute_difference_as_percent_of_the_mean_size": 9.8, "mean_absolute_difference_in_changes_between_members_as_percent_of_their_mean_size": 18.6}, "PBEsol against r²SCAN+rVV10": {"on_each_member's_sign": {"agree": 7, "disagree": 0}, "on_each_pair's_order": {"agree": 20, "disagree": 1}, "mean_difference": -0.0196, "mean_absolute_difference_as_percent_of_the_mean_size": 3.9, "mean_absolute_difference_in_changes_between_members_as_percent_of_their_mean_size": 12.3}}}, {"quantity": "barrier for exchange with a surface atom, in eV", "methods_and_checks": ["Plane-wave PAW in the DFT code. Sites and paths were searched on a learned potential that was corrected to each member's first method, and were converged in every semilocal one, while any hybrid's values are single points. In an exchange the adatom takes a surface atom's place, and that atom becomes the adatom. On flat faces, mostly of metals, r²SCAN+rVV10's barriers have a median error of 26% against 87 measurements, which misses our mark of 20%."], "members": [{"member": "Al(100)", "r²SCAN+rVV10": 0.244, "PBEsol": 0.163, "RPBE": 0.146}, {"member": "Ni(100)", "RPBE": 1.049, "r²SCAN+rVV10": 1.076}, {"member": "Cu(100)", "r²SCAN+rVV10": 0.727, "PBEsol": 0.74, "RPBE": 0.552}, {"member": "Rh(100)", "note": "Its own record lists a doubt.", "r²SCAN+rVV10": 1.44, "PBEsol": 1.567, "RPBE": 1.267}, {"member": "Pd(100)", "note": "Its own record lists a doubt.", "PBEsol": 0.594, "r²SCAN+rVV10": 0.518, "RPBE": 0.371}, {"member": "Ag(100)", "r²SCAN+rVV10": 0.363, "PBEsol": 0.363, "RPBE": 0.147}, {"member": "Ir(100)", "r²SCAN+rVV10": 1.679, "PBEsol": 1.811, "RPBE": 1.456}, {"member": "Pt(100)", "r²SCAN+rVV10": 0.588, "PBEsol": 0.698, "RPBE": 0.451}], "agreement": {"margin": 0.02, "RPBE against r²SCAN+rVV10": {"on_each_member's_sign": {"agree": 8, "disagree": 0}, "on_each_pair's_order": {"agree": 27, "disagree": 0, "too_close_to_tell": 1}, "mean_difference": -0.15, "mean_absolute_difference_as_percent_of_the_mean_size": 18.0, "mean_absolute_difference_in_changes_between_members_as_percent_of_their_mean_size": 12.2}, "PBEsol against r²SCAN+rVV10": {"on_each_member's_sign": {"agree": 7, "disagree": 0}, "on_each_pair's_order": {"agree": 21, "disagree": 0}, "mean_difference": 0.0539, "mean_absolute_difference_as_percent_of_the_mean_size": 9.7, "mean_absolute_difference_in_changes_between_members_as_percent_of_their_mean_size": 14.8}}}, {"quantity": "adsorption energy, in eV", "methods_and_checks": ["Plane-wave PAW in the DFT code. Sites and paths were searched on a learned potential that was corrected to each member's first method, and were converged in every semilocal one, while any hybrid's values are single points. An adsorption energy is from the clean slab and the free atom, and is negative where the atom binds. Against 26 measured adsorption energies of metal atoms, nearly all on metals, r²SCAN+rVV10's median error is 26% (0.53 eV; always guessing the measured median gives 15%), and it binds too strongly in 21. That misses our mark of 10%."], "members": [{"member": "Al(100)", "r²SCAN+rVV10": -4.638, "PBEsol": -5.214, "RPBE": -4.331}, {"member": "fcc Co(100)", "note": "Its own record lists a doubt.", "RPBE": -5.745, "r²SCAN+rVV10": -5.888}, {"member": "Ni(100)", "RPBE": -6.217, "r²SCAN+rVV10": -7.035}, {"member": "Cu(100)", "r²SCAN+rVV10": -4.76, "PBEsol": -5.263, "RPBE": -3.916}, {"member": "Rh(100)", "note": "Its own record lists a doubt.", "r²SCAN+rVV10": -8.511, "PBEsol": -8.794, "RPBE": -7.425}, {"member": "Pd(100)", "note": "Its own record lists a doubt.", "PBEsol": -9.037, "r²SCAN+rVV10": -8.58, "RPBE": -7.567}, {"member": "Ag(100)", "r²SCAN+rVV10": -3.534, "PBEsol": -4.169, "RPBE": -2.835}, {"member": "Ir(100)", "r²SCAN+rVV10": -9.186, "PBEsol": -9.339, "RPBE": -8.01}, {"member": "Pt(100)", "r²SCAN+rVV10": -9.793, "PBEsol": -9.908, "RPBE": -8.557}], "agreement": {"margin": 0.02, "all methods": {"on_each_member's_sign": {"agree": 9, "disagree": 0}, "on_each_pair's_order": {"agree": 35, "disagree": 1}}, "RPBE against r²SCAN+rVV10": {"on_each_member's_sign": {"agree": 9, "disagree": 0}, "on_each_pair's_order": {"agree": 35, "disagree": 1}, "mean_difference": 0.814, "mean_absolute_difference_as_percent_of_the_mean_size": 11.8, "mean_absolute_difference_in_changes_between_members_as_percent_of_their_mean_size": 16.2}, "PBEsol against r²SCAN+rVV10": {"on_each_member's_sign": {"agree": 7, "disagree": 0}, "on_each_pair's_order": {"agree": 21, "disagree": 0}, "mean_difference": -0.389, "mean_absolute_difference_as_percent_of_the_mean_size": 5.6, "mean_absolute_difference_in_changes_between_members_as_percent_of_their_mean_size": 8.3}}}]}